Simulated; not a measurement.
{"formula": "Y3Co2Ga9", "space_group": "Immm", "property": "electric field gradients and quadrupole couplings", "method": {"name": "r²SCAN", "program": "dft", "known_error": "In our tests on 74 crystals, none a known magnet or with a U, 83 quadrupole couplings lay typically 10% from the measured ones, but small ones can be far off, and in four salts with nearly degenerate d orbitals Fe's Mössbauer splittings were mostly 1.6 to 3 times too large."}, "notes": ["The gradients are for atoms at rest. Vzz is the tensor's principal value of largest size. A coupling is the size of eQVzz/h, for the isotope's tabulated quadrupole moment Q (Stone, IAEA, INDC(NDS)-0833, 2021). A site's number counts its element's sites in the structure's order.", "The remaining notes are on the crystal's structure and ground state.", "r²SCAN puts the magnetic metals Cr, Fe and Co too low in energy beside many of their compounds, so one that has been made can seem unstable, most of all where that element is among its competing phases.", "r²SCAN can give a metal moments that are too large, or that the real one lacks, and can choose the wrong order."], "caution": "Some of these results are doubtful; see the notes after them.", "values": {"sites": {"Y1": {"Vzz_1e21_V_per_m2": -2.55, "asymmetry": 0.37}, "Y2": {"Vzz_1e21_V_per_m2": -3.57, "asymmetry": 0.41}, "Co": {"Vzz_1e21_V_per_m2": -0.67, "asymmetry": 0.7, "isotope": "59Co", "quadrupole_coupling_size_MHz": 6.84, "highest_NQR_line_MHz": 1.39}, "Ga1": {"Vzz_1e21_V_per_m2": -4.8, "asymmetry": 0.25, "Vzz_axis": "along a", "isotope": "69Ga", "quadrupole_coupling_size_MHz": 19.9, "highest_NQR_line_MHz": 10.0}, "Ga2": {"Vzz_1e21_V_per_m2": 5.64, "asymmetry": 0.22, "isotope": "69Ga", "quadrupole_coupling_size_MHz": 23.3, "highest_NQR_line_MHz": 11.7}, "Ga3": {"Vzz_1e21_V_per_m2": 3.62, "asymmetry": 0.17, "Vzz_axis": "at 68° to its shortest bond (to Ga)", "isotope": "69Ga", "quadrupole_coupling_size_MHz": 15.0, "highest_NQR_line_MHz": 7.51}}}, "structure": {"cell": {"a": 4.164, "b": 9.42, "c": 12.238}, "sites": [["Y", "2a", 0, 0, 0], ["Y", "4i", 0, 0, 0.3042], ["Co", "4h", 0, 0.1797, 0.5], ["Ga", "2d", 0.5, 0, 0.5], ["Ga", "8l", 0, 0.2835, 0.131], ["Ga", "8l", 0, 0.3624, 0.3488]], "relaxed_in": "r²SCAN", "starting_structure": "a calculated one from the Alexandria database"}, "ground_state": {"method": "r²SCAN", "program": "dft", "energy_above_hull_meV_per_atom": 30, "magnetic_order": "antiferromagnetic"}, "notes_on_the_results": {"notes": ["By Löwdin's projections, Ga1's p orbital along the axis of Vzz holds 0.93 electrons, and the two across it 0.73 each on average; Ga2's p orbital along the axis of Vzz holds 0.69 electrons, and the two across it 0.81 each on average; Ga3's p orbital along the axis of Vzz holds 0.73 electrons, and the two across it 0.80 each on average. These counts move charge from anions to cations, so they compare only between sites with like neighbours, and to about 0.03 electron. In our tests such counts followed large changes of a gradient, but not always those of about 10%.", "At Y1, Y2 and Co, a coarser mesh of k-points may change the gradient by up to a quarter, or by 0.04 × 10²¹ V/m² where it is small.", "The gradients are those of the magnetic state, whose order, uneven filling of the orbitals or slight distortion can give a site a gradient or an asymmetry that the structure's symmetry forbids. Where it makes a site's atoms differ, the largest is given. Vzz runs from +5.46 to +5.64 at Ga2. An NQR line leaves out the hyperfine field of that order, which would split it."]}, "run_times": {"this_property": ["r²SCAN single point with electric field gradients, 2 runs (28 atoms, spin-polarised): 42 s (120 k-points) and 4.0 min (240 k-points) on 16 vCPUs.", "r²SCAN single point (28 atoms, 192 k-points, spin-polarised): 80 s on 16 vCPUs (AMD EPYC).", "Together these used 97 vCPU-minutes."]}}